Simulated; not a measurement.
{"formula": "Rb4NaCe3O8", "space_group": "R-3m", "property": "Bader charges", "method": {"name": "r²SCAN+U (U = 1 eV on Ce), with Bader's analysis of the density", "program": "our DFT code", "known_error": "In our tests on over 100 crystals, our DFT code's and VASP's mean charges of an element differed by 0.01 e in the median, and by about 0.3 e at most, in perchlorates, where our DFT code's match a calculation with all the electrons."}, "notes": ["A Bader charge is not an oxidation state: in a salt it's usually smaller, and in an alloy it also counts how the atoms share the space.", "Our own script averages the atoms' charges, and gives any maximum of the density on a bond between two like atoms of a non-metal or metalloid to those atoms.", "Electrons between the atoms, as in an electride, count as an atom's unless the density has a maximum there.", "The remaining notes are on the crystal's structure and ground state.", "r²SCAN+U can choose the wrong magnetic order, or give one to a crystal that really has none."], "caution": "The crystal's structure or ground state is in some doubt; see the notes after the results.", "structure": {"cell": {"a": 7.186, "c": 19.448}, "sites": [["Rb", "3a", 0, 0, 0], ["Rb", "9e", 0.5, 0, 0], ["Na", "3b", 0, 0, 0.5], ["Ce", "9d", 0.5, 0, 0.5], ["O", "6c", 0, 0, 0.2284], ["O", "18h", 0.1519, 0.8481, 0.1076]], "relaxed_in": "r²SCAN+U (U = 1 eV on Ce)", "starting_structure": "a calculated one from the Alexandria database"}, "values": {"mean_charges_e": {"Rb": 0.81, "Na": 0.87, "Ce": 2.23, "O": -1.35}, "mean_basin_volumes_Å3": {"Rb": 24.2, "Na": 8.9, "Ce": 17.0, "O": 16.7}}, "ground_state": {"method": "r²SCAN+U", "program": "our DFT code", "energy_above_hull_meV_per_atom": 12, "magnetic_order": "ferromagnetic", "kind_of_order_is_decided_in_this_method": false}, "notes_on_the_results": {"notes": ["The remaining notes are on the crystal's structure and ground state.", "The magnetic order is undecided, since the lowest states are too close to rank with confidence.", "The ground state's Fermi level lies less than 0.1 eV above a gap of about 2.2 eV, with 1 electron between them for every 16 atoms, and about 0.1 eV below a gap of about 0.7 eV, with 2 holes between them for every 16 atoms.", "The crystal comes out as a metal with its U, which suits insulators: a U favours moments, and an order of charges or orbitals that would open a gap can be missed."]}, "run_times": {"this_property": ["Our DFT code, r²SCAN+U single point with Bader charges (16 atoms, 800 k-points, spin-polarised): 74 s on 16 vCPUs (AMD EPYC)."]}}